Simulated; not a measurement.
{"formula": "Zr3Te", "space_group": "P2_1/m", "property": "Bader charges", "method": {"name": "r²SCAN, with Bader's analysis of the density", "program": "our DFT code", "known_error": "In our tests on over 100 crystals, our DFT code's and VASP's mean charges of an element differed by 0.01 e in the median, and by about 0.3 e at most, in perchlorates, where our DFT code's match a calculation with all the electrons."}, "notes": ["Sites are numbered by element in the order of the structure's list, and are given only where an element's atoms differ by 0.05 e or more.", "A Bader charge is not an oxidation state: in a salt it's usually smaller, and in an alloy it also counts how the atoms share the space.", "Our own script averages the atoms' charges, and gives any maximum of the density on a bond between two like atoms of a non-metal or metalloid to those atoms.", "Electrons between the atoms, as in an electride, count as an atom's unless the density has a maximum there.", "The values leave out spin–orbit coupling."], "caution": "The crystal's structure or ground state is in some doubt; see the notes after the results.", "structure": {"cell": {"a": 6.648, "b": 3.872, "c": 7.696, "beta": 108.59}, "sites": [["Zr", "2e", 0.0643, 0.25, 0.3732], ["Zr", "2e", 0.2986, 0.25, 0.8932], ["Zr", "2e", 0.5982, 0.25, 0.3825], ["Te", "2e", 0.7391, 0.25, 0.8227]], "relaxed_in": "r²SCAN", "starting_structure": "a calculated one from the Alexandria database"}, "values": {"mean_charges_e": {"Zr": 0.47, "Te": -1.4}, "charges_of_unlike_sites_e": {"Zr1": 0.42, "Zr2": 0.66, "Zr3": 0.32}, "mean_basin_volumes_Å3": {"Zr": 20.8, "Te": 31.6}}, "ground_state": {"method": "r²SCAN", "program": "our DFT code", "energy_above_hull_meV_per_atom": 100, "magnetic_order": "none"}, "repeats": [{"of": "Bader's analysis", "report": ["The program critic2 divided VASP's r²SCAN density of our DFT code's structure among the atoms by Bader's method.", "Bader charges, in e, as each element's mean: Zr +0.46 and Te −1.39.", "Where an element's atoms differ, their charges by site are: Zr1 +0.42, Zr2 +0.65 and Zr3 +0.32."]}], "notes_on_the_results": {"notes": ["The remaining notes are on the crystal's structure and ground state.", "The crystal lies 100 meV per atom above another structure of this formula, one from the Materials Project in space group I-4."]}, "run_times": {"this_property": ["Our DFT code, r²SCAN single point with Bader charges (8 atoms, 480 k-points): 20 s on 16 vCPUs (Intel Xeon)."]}}